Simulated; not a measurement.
{"material": "amorphous SiO₂/largely crystalline HfO₂ with an oxide layer of Hg, at 3.6×10¹⁴ cations/cm²", "family": "thinner and thicker dipole layers between amorphous silica and largely crystalline hafnia", "design": {"dopant": "Hg", "codopant": null, "share": 50, "cations": 4}, "added_cations_1e14_per_cm2": {"Hg": 3.63}, "method": "Learned potentials made this structure. NEP89 quenched the two films, and PET-MAD relaxed them, and then, with every mass set to 25 u, melted the middle of the stack at 5000 K, held it at 3200 K for 4.5 ps, cooled it to 1400 K in 9 ps and then to 100 K, and relaxed it. r²SCAN at 500 eV (PAW, Γ point, dipole correction) then relaxed it for up to 12 steps, towards 0.12 eV/Å. Atoms tagged 0 stayed where the potentials put them, and those tagged 2 moved as one body. The undoped stacks' and crystalline oxides' values were calculated beforehand in the DFT code, with the same PAW files. A threshold shift is the vacuum step of a blank, which is the same stack with a layer of HfO₂, less this stack's. The blank's layer has as many cations as this one. What HSE06 adds to the blank is taken from a blank with eight. No cell was tested for whether bonds still join the silica to the hafnia.", "check_against_measurements": "At this dose the method failed its check. With La, Al and Y, mean shifts from the blank were 0.165 V off, where predicting no shift gives 0.166, though the three came out in the measured order. From the stack with no layer, which wasn't the check's zero, they were 0.05 V off. The measured values were interpolated or scaled from other doses, and the other elements and quantities are unchecked at this one. No measured shift was compared for Hg.", "limits": "There is no silicon channel, gate metal or fixed charge, and the layer was put at the interface by hand. The potentials have no explicit long-range electrostatics. PET-MAD's energies favour large dipoles more than r²SCAN's do, so it probably exaggerates differences between layers. The slab's free faces can set its gap. The melt's height is fixed by an assumed volume for each oxide, which the added thickness mostly repeats.", "note": "This is one small glass. Its step scatters from glass to glass by 0.6 to 1.2 V, depending on the layer, so only the mean of many is a prediction. A state's shares are as the DFT code divides it among the atoms, and another division would give other shares.", "zero_of_the_shifts": "The blank only adds HfO₂ to HfO₂, which should shift nothing, yet its vacuum step lies 0.21 ± 0.05 V from that of the stack with no layer, for an unknown cause. So the zero of these shifts is unsure by about that much, and those from the blank were mostly more negative than the measured ones.", "threshold_shift_of_all_cells_V": {"mean": -0.625, "standard_error": 0.087, "cells": 96, "mean_from_the_stack_with_no_layer": -0.365}, "left_out_of_the_mean_because": "the gap was under 0.2 eV", "r2SCAN": {"vacuum_step_hafnia_less_silica_eV": -1.447, "slab_gap_eV": 0.018, "highest_filled_state_shares": {"O": 0.9, "Si": 0.03, "Hf": 0.01, "Hg": 0.06}, "lowest_empty_state_shares": {"O": 0.9, "Si": 0.01, "Hf": 0.02, "Hg": 0.06}, "threshold_shift_V": 0.219, "largest_force_left_eV_per_angstrom": 0.091, "dopants": {"Hg": {"effective_coordination_number": 2.35, "oxygen_bond_angstrom": 2.259, "share_of_its_oxygens_on_Si": 0.33, "share_of_its_oxygens_on_Hf": 0.78}}, "Si_O_Si_bridges": 45, "oxygens_on_one_Si": 7, "O_O_bonds": 0}, "structure_from_the_learned_potentials": {"cell_angstrom": [10.5, 10.5, 28.0], "elements": "O Si Si O O O Si O O O O Si O Si Si O Si Si O O O Si Si O O O O O O O O O Si O O O Si Si O O O Si O O O O Si O Si O Si O O O O Si O O Si Si O O Si Si O O Si O Si O O O Hf O O Hf O O Hf O O O Hf Hf Hf O O Hf O O Hf O O Hf O O O Hf O O O O O O Hf Hf O O O O O O O O O O O Hf Hf O O O O O O Hf Hf O O Hf O O Hf Hf Hf O O O O Hf O Hf Hf Hf Hg O O Hg Hg O O Hg", "tags": "11011110011110101111101110110111100101000000001100000110011111001001000012212211222112212211122211111112211121121222122111212212221122222111122111111111", "positions_angstrom": [[1.704, 2.826, 9.873], [1.734, 8.15, 9.622], [0.545, 3.571, 8.99], [2.307, 0.848, 16.706], [10.023, 4.103, 10.166], [8.152, 2.976, 11.874], [4.168, 3.66, 13.325], [4.433, 6.752, 5.403], [5.133, 9.379, 5.899], [8.741, 9.486, 10.567], [4.853, 5.544, 9.617], [9.304, 7.993, 10.857], [6.627, 9.13, 12.907], [8.955, 9.348, 7.04], [5.825, 10.285, 12.068], [5.259, 4.156, 5.459], [8.908, 0.75, 15.206], [7.984, 8.614, 13.615], [1.886, 9.266, 13.129], [5.793, 9.895, 10.477], [1.992, 3.404, 16.774], [8.358, 6.497, 8.293], [2.745, 9.978, 11.937], [5.573, 3.537, 12.54], [2.95, 3.369, 12.265], [4.256, 7.725, 7.84], [8.705, 6.825, 9.873], [8.911, 7.82, 12.466], [6.817, 6.023, 8.217], [6.548, 1.199, 12.243], [10.422, 1.362, 15.214], [7.504, 7.498, 14.766], [5.941, 0.701, 9.519], [9.848, 2.943, 8.016], [9.446, 10.3, 8.254], [4.26, 10.148, 12.509], [4.066, 5.213, 5.837], [1.83, 2.509, 11.5], [5.896, 3.523, 7.869], [5.955, 1.586, 5.944], [10.474, 4.151, 5.726], [6.244, 3.152, 6.323], [1.408, 8.662, 8.077], [2.59, 8.597, 5.836], [10.284, 9.016, 6.114], [8.441, 7.936, 7.613], [6.495, 2.776, 11.403], [9.788, 1.437, 10.407], [6.064, 0.06, 6.557], [7.864, 3.404, 6.137], [1.165, 8.214, 6.543], [2.559, 4.74, 5.389], [1.379, 4.453, 7.893], [5.38, 2.019, 10.259], [2.162, 0.948, 11.64], [1.242, 4.994, 6.341], [0.971, 6.608, 6.372], [2.513, 6.724, 9.443], [9.584, 2.881, 11.205], [8.9, 0.329, 9.666], [7.514, 1.041, 9.324], [6.81, 4.038, 10.211], [9.262, 3.897, 6.801], [3.867, 6.323, 8.63], [2.651, 9.144, 10.525], [5.434, 0.229, 8.057], [4.122, 8.143, 6.242], [0.396, 7.945, 10.53], [6.134, 4.733, 8.931], [9.126, 5.378, 7.443], [7.634, 10.082, 6.4], [3.843, 5.244, 7.436], [3.933, 2.438, 16.661], [5.559, 7.623, 20.794], [5.558, 10.346, 20.6], [0.396, 2.233, 17.087], [9.059, 7.622, 20.792], [7.311, 5.136, 22.555], [0.359, 7.504, 17.5], [7.31, 3.713, 18.669], [9.061, 10.346, 20.601], [0.308, 2.696, 22.605], [9.059, 3.844, 22.182], [9.085, 4.718, 18.451], [7.235, 2.206, 17.1], [3.808, 5.137, 22.555], [9.057, 2.372, 20.792], [3.837, 7.521, 17.177], [3.808, 7.945, 22.607], [7.308, 2.695, 22.611], [9.026, 9.972, 18.536], [0.355, 0.998, 18.747], [5.602, 6.214, 16.938], [9.06, 9.093, 22.184], [0.309, 7.945, 22.607], [0.31, 10.387, 22.558], [7.664, 1.757, 15.121], [2.122, 4.757, 18.44], [2.011, 6.196, 17.059], [8.787, 9.839, 14.349], [7.364, 6.263, 18.878], [5.713, 3.528, 16.729], [0.338, 8.967, 18.898], [0.308, 5.137, 22.555], [2.06, 3.843, 22.182], [7.29, 7.524, 17.234], [3.799, 8.957, 18.673], [3.846, 6.203, 18.92], [7.309, 10.386, 22.558], [3.755, 0.954, 18.975], [0.383, 2.846, 12.208], [9.061, 5.096, 20.598], [3.868, 3.687, 18.404], [2.06, 10.345, 20.601], [5.56, 5.097, 20.599], [5.56, 2.372, 20.795], [7.3, 0.994, 18.908], [5.56, 3.843, 22.182], [7.308, 6.508, 21.082], [1.947, 8.702, 16.96], [9.162, 6.016, 16.868], [0.262, 6.222, 19.013], [2.06, 2.371, 20.793], [5.443, 1.008, 16.957], [3.809, 2.696, 22.608], [3.809, 1.256, 21.083], [5.595, 4.826, 18.398], [7.31, 7.944, 22.609], [2.058, 5.096, 20.599], [2.059, 9.092, 22.183], [9.117, 3.213, 16.978], [5.614, 8.701, 16.949], [0.308, 6.507, 21.081], [5.56, 9.093, 22.184], [0.308, 1.257, 21.082], [2.058, 7.623, 20.791], [3.809, 10.387, 22.559], [7.289, 8.94, 18.744], [4.043, 5.251, 13.742], [2.139, 10.155, 18.467], [8.794, 0.539, 16.876], [7.308, 1.257, 21.084], [3.808, 6.508, 21.081], [5.507, 10.157, 18.451], [2.111, 6.503, 14.37], [9.133, 8.498, 17.046], [0.367, 3.715, 18.692], [10.124, 5.849, 14.773], [2.058, 10.285, 14.887], [3.961, 2.744, 14.677], [3.731, 7.602, 15.154], [5.628, 6.501, 14.304]]}, "structure_after_r2SCAN": {"cell_angstrom": [10.5, 10.5, 28.0], "elements": "O Si Si O O O Si O O O O Si O Si Si O Si Si O O O Si Si O O O O O O O O O Si O O O Si Si O O O Si O O O O Si O Si O Si O O O O Si O O Si Si O O Si Si O O Si O Si O O O Hf O O Hf O O Hf O O O Hf Hf Hf O O Hf O O Hf O O Hf O O O Hf O O O O O O Hf Hf O O O O O O O O O O O Hf Hf O O O O O O Hf Hf O O Hf O O Hf Hf Hf O O O O Hf O Hf Hf Hf Hg O O Hg Hg O O Hg", "tags": "11011110011110101111101110110111100101000000001100000110011111001001000012212211222112212211122211111112211121121222122111212212221122222111122111111111", "positions_angstrom": [[1.698, 2.772, 9.821], [1.772, 8.126, 9.568], [0.545, 3.571, 8.99], [2.404, 0.708, 16.349], [10.05, 4.084, 10.192], [8.2, 2.916, 11.843], [4.219, 3.529, 13.203], [4.433, 6.752, 5.403], [5.133, 9.379, 5.899], [8.765, 9.443, 10.554], [4.863, 5.542, 9.627], [9.368, 7.952, 10.78], [6.642, 9.035, 12.787], [8.955, 9.348, 7.04], [5.826, 10.199, 12.016], [5.259, 4.156, 5.459], [9.057, 0.64, 14.82], [8.025, 8.492, 13.417], [1.898, 9.096, 12.868], [5.801, 9.858, 10.424], [2.168, 3.263, 16.406], [8.358, 6.497, 8.293], [2.789, 9.914, 11.779], [5.672, 3.529, 12.496], [3.042, 3.297, 12.101], [4.256, 7.725, 7.84], [8.77, 6.771, 9.842], [8.947, 7.666, 12.337], [6.817, 6.023, 8.217], [6.537, 1.143, 12.18], [10.577, 1.205, 14.841], [7.543, 7.355, 14.522], [5.978, 0.67, 9.494], [9.848, 2.943, 8.016], [9.446, 10.3, 8.254], [4.266, 10.101, 12.444], [4.066, 5.213, 5.837], [1.866, 2.446, 11.426], [5.896, 3.523, 7.869], [5.955, 1.586, 5.944], [10.474, 4.151, 5.726], [6.244, 3.152, 6.323], [1.408, 8.662, 8.077], [2.59, 8.597, 5.836], [10.284, 9.016, 6.114], [8.441, 7.936, 7.613], [6.57, 2.767, 11.365], [9.833, 1.385, 10.421], [6.064, 0.06, 6.557], [7.864, 3.404, 6.137], [1.165, 8.214, 6.543], [2.559, 4.74, 5.389], [1.379, 4.453, 7.893], [5.418, 1.992, 10.278], [2.174, 0.88, 11.565], [1.242, 4.994, 6.341], [0.971, 6.608, 6.372], [2.507, 6.678, 9.439], [9.65, 2.832, 11.196], [8.929, 0.296, 9.673], [7.542, 1.038, 9.37], [6.844, 4.002, 10.184], [9.262, 3.897, 6.801], [3.867, 6.323, 8.63], [2.763, 9.139, 10.357], [5.434, 0.229, 8.057], [4.122, 8.143, 6.242], [0.457, 7.953, 10.501], [6.134, 4.733, 8.931], [9.126, 5.378, 7.443], [7.634, 10.082, 6.4], [3.843, 5.244, 7.436], [4.072, 2.221, 16.436], [5.722, 7.445, 20.342], [5.721, 10.168, 20.148], [0.576, 2.103, 16.703], [9.222, 7.444, 20.34], [7.474, 4.958, 22.103], [0.496, 7.323, 17.024], [7.464, 3.535, 18.251], [9.224, 10.168, 20.148], [0.471, 2.517, 22.153], [9.222, 3.665, 21.73], [9.235, 4.56, 18.018], [7.384, 2.064, 16.722], [3.971, 4.959, 22.103], [9.22, 2.194, 20.34], [3.996, 7.373, 16.758], [3.971, 7.767, 22.155], [7.472, 2.517, 22.158], [9.186, 9.804, 18.095], [0.486, 0.804, 18.307], [5.743, 6.052, 16.487], [9.223, 8.914, 21.732], [0.472, 7.766, 22.154], [0.473, 10.209, 22.105], [7.864, 1.717, 14.666], [2.263, 4.626, 18.009], [2.19, 6.055, 16.59], [8.883, 9.731, 14.011], [7.506, 6.068, 18.437], [5.823, 3.353, 16.363], [0.496, 8.766, 18.437], [0.471, 4.959, 22.103], [2.223, 3.664, 21.729], [7.472, 7.348, 16.811], [3.947, 8.793, 18.242], [4.003, 6.045, 18.461], [7.472, 10.207, 22.105], [3.919, 0.807, 18.477], [0.452, 2.801, 12.191], [9.224, 4.918, 20.145], [4.012, 3.531, 18.085], [2.223, 10.167, 20.148], [5.723, 4.919, 20.147], [5.723, 2.194, 20.342], [7.458, 0.82, 18.479], [5.723, 3.665, 21.73], [7.472, 6.33, 20.629], [2.094, 8.545, 16.504], [9.296, 5.88, 16.456], [0.444, 6.033, 18.537], [2.223, 2.193, 20.34], [5.652, 0.824, 16.524], [3.972, 2.518, 22.156], [3.972, 1.078, 20.631], [5.744, 4.673, 17.985], [7.473, 7.766, 22.157], [2.221, 4.918, 20.146], [2.222, 8.914, 21.73], [9.271, 3.056, 16.555], [5.773, 8.531, 16.537], [0.471, 6.329, 20.629], [5.723, 8.915, 21.732], [0.471, 1.078, 20.63], [2.222, 7.445, 20.338], [3.972, 10.208, 22.106], [7.466, 8.762, 18.317], [4.072, 5.105, 13.66], [2.269, 9.958, 18.052], [8.851, 0.4, 16.448], [7.471, 1.079, 20.631], [3.972, 6.33, 20.629], [5.696, 9.969, 18.017], [2.206, 6.522, 13.901], [9.293, 8.368, 16.584], [0.512, 3.535, 18.277], [10.245, 5.699, 14.253], [2.123, 10.136, 14.588], [4.031, 2.503, 14.438], [3.89, 7.589, 14.714], [5.722, 6.319, 13.98]]}, "run_times": ["melt and quench of 2 cells with the learned potential PET-MAD, 64 runs (152 atoms): 1,968 to 5,319 s each on 4 vCPUs (AMD EPYC, Intel Xeon).", "r²SCAN relaxation, 122 runs (152 atoms): 125 to 1,780 s each on 16 vCPUs (AMD EPYC, Intel Xeon).", "HSE06 single point, 4 runs (152 atoms): 335 to 426 s each on 16 vCPUs (AMD EPYC)."]}